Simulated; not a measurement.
{"formula": "ScPt9Sn2", "space_group": "P4/mmm", "property": "Bader charges", "method": {"name": "r²SCAN, with Bader's analysis of the density", "program": "our DFT code", "known_error": "In our tests on over 100 crystals, our DFT code's and VASP's mean charges of an element differed by 0.01 e in the median, and by about 0.3 e at most, in perchlorates, where our DFT code's match a calculation with all the electrons."}, "notes": ["Sites are numbered by element in the order of the structure's list, and are given only where an element's atoms differ by 0.05 e or more.", "A Bader charge is not an oxidation state: in a salt it's usually smaller, and in an alloy it also counts how the atoms share the space.", "Our own script averages the atoms' charges, and gives any maximum of the density on a bond between two like atoms of a non-metal or metalloid to those atoms.", "Electrons between the atoms, as in an electride, count as an atom's unless the density has a maximum there.", "The values leave out spin–orbit coupling."], "values": {"mean_charges_e": {"Sc": 1.73, "Pt": -0.47, "Sn": 1.23}, "charges_of_unlike_sites_e": {"Pt1": -0.51, "Pt2": -0.4, "Pt3": -0.45, "Pt4": -0.5}, "mean_basin_volumes_Å3": {"Sc": 9.1, "Pt": 17.5, "Sn": 13.5}}, "structure": {"cell": {"a": 4.004, "c": 12.062}, "sites": [["Sc", "1a", 0, 0, 0], ["Pt", "1c", 0.5, 0.5, 0], ["Pt", "2e", 0, 0.5, 0.5], ["Pt", "2h", 0.5, 0.5, 0.3329], ["Pt", "4i", 0, 0.5, 0.163], ["Sn", "2g", 0, 0, 0.3305]], "relaxed_in": "r²SCAN", "starting_structure": "a calculated one from the Alexandria database"}, "ground_state": {"method": "r²SCAN", "program": "our DFT code", "energy_above_hull_meV_per_atom": 1, "magnetic_order": "none"}, "run_times": {"this_property": ["Our DFT code, r²SCAN single point with Bader charges (12 atoms, 432 k-points): 39 s on 4 vCPUs (AMD EPYC)."]}}